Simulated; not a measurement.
{"title": "Dissociative adsorption, on bare Si(100), with buckled dimers (p(2×2)): ZrCp(NMe₂)₃ dissociates at its bond to NMe₂", "sort": "dissociative adsorption", "process": "Steps of this sort occur in chemical vapour and atomic layer deposition. These molecules and this surface are one of many combinations that were calculated for comparison, and need not be a working process.", "equation": "ZrCp(NMe₂)₃ → Zr(C₅H₅)(NMe₂)₂* + NMe₂*", "notation": "A star marks what is bound to the surface. Cp is cyclopentadienyl and NMe₂ is dimethylamido.", "surface": "bare Si(100), with buckled dimers (p(2×2))", "molecules": ["ZrCp(NMe₂)₃, (cyclopentadienyl)tris(dimethylamido)zirconium"], "series": [{"series": "on several surfaces: ZrCp(NMe₂)₃ dissociates at its bond to NMe₂", "what_changes": "the surface", "here": "bare Si(100), with buckled dimers (p(2×2))"}, {"series": "on bare Si(100), with buckled dimers (p(2×2)): M(C₅H₅)(NMe₂)₃ dissociates at its bond to NMe₂", "what_changes": "the central atom M", "here": "Zr"}, {"series": "on bare Si(100), with buckled dimers (p(2×2)): a precursor of Zr dissociates at its bond to NMe₂", "what_changes": "the rest of the precursor", "here": "ZrCp(NMe₂)₃"}], "method": {"slab": "The slab was cut from the bulk crystal, with 7 atomic layers and an H-capped back. The lowest 2 layers and their H are held. The cell has r²SCAN+rVV10's own lattice constants. The p(2×2) buckling stands in for the real face's closely related c(4×2). For this record DFT relaxed all but the 32 held atoms of the slab's 72 (Si₅₆H₁₆), in a periodic cell of 10.87 by 10.87 Å at 90° (1.18 nm²) that is 27.5 Å high. Any DFT that went into making the slab beforehand, as for its lattice constants, was done in our DFT code, another plane-wave PAW code.", "dft": "Plane-wave PAW DFT in VASP 6.6.1, with a cutoff of 500 eV, a 2×2 mesh of k-points shifted from Γ by 0.5 and 0.5 of a step, Gaussian smearing of 0.01 eV and a dipole correction. Each gas is one molecule in a box, at the same cutoff. The PAW datasets are VASP's C_GW_new, H_GW, N_GW_new, Si and Zr_sv_GW, whose projectors are applied in real space on slabs. Structures were converged on r²SCAN+rVV10's own forces, to 0.03 eV/Å unless a doubt says otherwise, by our optimiser, in which a learned potential only chooses the next point. Each energy is then a single point from a fresh start, with its total moment held at a whole number. Where a closed shell on a slab had orbitals that polarise easily, or a narrow gap, a start with opposed moments was tried too, and a triplet if that won, if the gap was narrow or, in r²SCAN+rVV10, if one atom had filled and empty levels close together. A molecule with a small gap was tried at other total moments. Other methods began from r²SCAN+rVV10's moments, and on a slab kept an open shell's total. The lowest state is given, and that search can miss a lower one. The values in HSE06-D3(BJ), rev-vdW-DF2 and RPBE are such single points on r²SCAN+rVV10's structures, and not those methods' own minima or saddles. RPBE has no dispersion term, so can put a state that dispersion binds, as it does a large adsorbed molecule, far too high. Short launches in RPBE start each run, seed its spins, and print the charges of r²SCAN+rVV10's orbitals, which they then hold still. Their energies and forces, of which VASP can warn, aren't used.", "search": "Paths were searched with the potential PET-MAD (PET-MAD-S 1.6, learned from r²SCAN without spin), with D3(BJ) added. From 8 choices of reacting atoms it relaxed 218 poses with the bonds half made, tried to climb from 44 of them to saddles, and drove the bonds from 20 other starts, and found 6 paths, repeats included. The choices were of these sorts: with the molecule's Zr brought to a Si atom bonded to three Si, and its N to a Si atom bonded to three Si, across the bond between those; with the molecule's Zr brought to a Si atom bonded to three Si, and its N to a Si atom bonded to three Si. A second learned potential made 170 further searches for saddles and relaxed 200 poses of the adsorbed gas. The path that is given began as the second potential's proposal. 3 of the lowest paths were then tried in DFT. The record gives one that runs downhill from the gas if there is one, and otherwise the lowest, preferring those without side reactions. Each saddle has a negative curvature in DFT, and was followed down on both sides. A lower path, or another reaction altogether, may exist. Any barrier between the gas and the path's start wasn't searched for in DFT.", "zero_point_terms": "They are harmonic, from the vibrations of 16 atoms at and around the reacting bonds, with all the others held. Each is for r²SCAN+rVV10's own states, and needn't suit a method whose value is between others. None is given for a value whose free molecule isn't wholly among those atoms. DFT's are from central differences of 0.03 Å, which soften the turning of an X–H, so that a free H₂'s or HF's reads up to about 200i cm⁻¹. "}, "known_errors": ["This sort of step missed our check against measurements. Against 2 measured activation energies of water's and methanol's sticking on Si(001), with zero-point terms added, r²SCAN+rVV10 was off by 0.45 eV on average (123% of their mean size), and too low in each. On the same structures the error was 0.27 eV (74%) in HSE06-D3(BJ), 0.33 eV (92%) in rev-vdW-DF2, 0.15 eV (40%) in RPBE. An apparent activation energy of sticking is only a rough measure of the saddle's energy from the gas. No precursor was checked. These checks, and any counts of repeated searches, are from calculations in our DFT code, another code. On our DFT code's structures for 81 cases, VASP's barriers and energies differed from that code's by a mean 0.016 eV in r²SCAN+rVV10 (1.4% of their mean size), by 0.009 eV or less in HSE06-D3(BJ) and RPBE (under 1%), and by 0.031 eV in rev-vdW-DF2 (3%). In the 38 quickest of 64 cases that were repeated whole, r²SCAN+rVV10's values differed by a median 0.013 eV (1%). But three of those searches ended with another path or site, and had values up to fourfold, or 1.5 eV, apart.", "In 97 random steps of this kind, searched with one potential, a second search with twice the tries found a path more than 0.1 eV lower, or one with no barrier, in 16, where barriers averaged 0.9 eV. Three slower ones hadn't ended, and neither search can find a mechanism that wasn't among its routes.", "In our DFT code, a finer k-mesh moved barriers and reaction energies by under 0.01 eV on average (under 1%), and by 0.17 eV at most.", "Energies are electronic ones, extrapolated to no smearing, with no zero-point, thermal or entropy terms and no spin–orbit coupling. They hold for this slab and coverage, and the slab's size wasn't varied for this case."], "doubts": ["Some of these results are doubtful; see the notes after them."], "reacting_bonds": {"site_and_mechanism": "with the molecule's Zr brought to a Si atom bonded to three Si, and its N to a Si atom bonded to three Si, across the bond between those", "bonds_to_form": ["Zr73–Si50", "N85–Si53"], "bonds_to_break": ["Zr73–N85"], "bonds_free_to_break_or_stay": ["Si50–Si53"]}, "outcome": "One saddle was found on the path.", "values": [{"quantity": "barrier", "definition": "The energy of the saddle less that of the path's start.", "eV": {"r²SCAN+rVV10": 0.45, "HSE06-D3(BJ)": 0.4, "rev-vdW-DF2": 0.46, "RPBE": 0.47}, "agreement": "The slab's 3 methods with dispersion span 0.06 eV, or 13% of r²SCAN+rVV10's value.", "zero_point_term_to_add_eV": {"r²SCAN+rVV10": -0.02}}, {"quantity": "saddle's energy from the gas", "definition": "The energy of the saddle less that of the reactants apart. It's negative where the saddle lies below the gas's level.", "eV": {"r²SCAN+rVV10": -3.22, "HSE06-D3(BJ)": -3.43, "rev-vdW-DF2": -2.85, "RPBE": -0.29}, "agreement": "The slab's 3 methods with dispersion agree on the sign, and span 0.58 eV, or 18% of r²SCAN+rVV10's value. RPBE, without dispersion, has the same sign as r²SCAN+rVV10."}, {"quantity": "reverse barrier", "definition": "The energy of the saddle less that of the path's end.", "eV": {"r²SCAN+rVV10": 0.78, "HSE06-D3(BJ)": 0.89, "rev-vdW-DF2": 0.78, "RPBE": 0.63}, "agreement": "The slab's 3 methods with dispersion span 0.11 eV, or 14% of r²SCAN+rVV10's value.", "zero_point_term_to_add_eV": {"r²SCAN+rVV10": 0.0}}, {"quantity": "adsorption energy", "definition": "The energy of the path's start less that of the reactants apart. It's negative where the gas binds. In that state Si53–N85 formed already, though none of the step's bonds has parted. Only places near the reacting sites were searched.", "eV": {"r²SCAN+rVV10": -3.67, "HSE06-D3(BJ)": -3.84, "rev-vdW-DF2": -3.31, "RPBE": -0.77}, "agreement": "The slab's 3 methods with dispersion agree on the sign, and span 0.53 eV, or 14% of r²SCAN+rVV10's value. RPBE, without dispersion, has the same sign as r²SCAN+rVV10."}, {"quantity": "reaction energy", "definition": "The energy of the path's end less that of the reactants apart. It's negative where the step releases energy. The product is the minimum in which this path ends, and may not be the lowest.", "eV": {"r²SCAN+rVV10": -4.0, "HSE06-D3(BJ)": -4.32, "rev-vdW-DF2": -3.63, "RPBE": -0.92}, "agreement": "The slab's 3 methods with dispersion agree on the sign, and span 0.69 eV, or 17% of r²SCAN+rVV10's value. RPBE, without dispersion, has the same sign as r²SCAN+rVV10."}, {"quantity": "reaction energy to the lowest product found", "definition": "The same equation's energy, to the lowest product of a separate search over sites and conformers, which a learned potential proposed and DFT relaxed. No path to that product was calculated. This case's series take this value. Its route or site, before it relaxed: with the molecule's Zr brought to a Si atom bonded to three Si, and its N to a Si atom bonded to three Si. In it Si49 is bonded to N94, Si41, Si48 and Si52; Si50 is bonded to Si41, Si42, Si53 and Zr73; N94 is bonded to C95, C93 and Si49.", "eV": {"r²SCAN+rVV10": -5.11, "HSE06-D3(BJ)": -5.35, "rev-vdW-DF2": -4.66, "RPBE": -1.98}, "agreement": "The slab's 3 methods with dispersion agree on the sign, and span 0.69 eV, or 14% of r²SCAN+rVV10's value. RPBE, without dispersion, has the same sign as r²SCAN+rVV10."}], "notes": ["No rate is given, since the barrier or the vibrations that were calculated don't support one.", "HSE06-D3(BJ)'s exact exchange is on VASP's coarser grid (PRECFOCK = Fast). "], "states": {"about": "All of these are r²SCAN+rVV10's, unless a key names another method. An atom's number is its place in the cell, and a bonded neighbour is any atom within about 1.3 times the sum of the covalent radii, which at a saddle can be a mere contact. Energies count from the surface before the step, with any arriving gas far away. An imaginary wavenumber is from DFT's curvature along a direction that the optimiser's model gave, so its size is roughly a lower limit. A slab's gap and edges are those of the whole thin slab at its k-points, surface states and underside included, so they aren't the material's own. Those points omit Γ, so they can overstate even the slab's gap, and serve only to compare states. Where a molecule has no bound empty level, its LUMO is a state of its box. The dipole is the whole cell's, and is positive where its positive end is on top. Bader's charges are left out where their basins were doubtful, and on a slab with covalent bonds between like atoms, where their signs can mislead. Hirshfeld's are on another scale, and are usually several times smaller. ", "in_order": [{"state": "the surface before the step", "is": "a minimum", "lengths_Å": {"Si50–Si53": 2.34}, "bonded_neighbours_Å": {"Si50": "Si53 2.34, Si42 2.38, Si41 2.38", "Si53": "Si44 2.33, Si45 2.33, Si50 2.34"}, "hirshfeld_charges_e": {"Si50": -0.08, "Si53": 0.1}, "gap_eV": {"r²SCAN+rVV10": 0.44, "HSE06-D3(BJ)": 0.8}, "band_edges_from_the_vacuum_eV": {"r²SCAN+rVV10": {"highest_filled": -5.35, "lowest_empty": -4.9}, "HSE06-D3(BJ)": {"highest_filled": -5.5, "lowest_empty": -4.7}}, "dipole_e_Å": -0.22}, {"state": "the arriving gas", "is": "a molecule of ZrC₁₁H₂₃N₃", "lengths_Å": {"Zr73–N85": 2.06}, "bonded_neighbours_Å": {"Zr73": "N85 2.06, N103 2.06, N94 2.07, C77 2.54, C78 2.56, C76 2.57, C75 2.59, C74 2.59", "N85": "C86 1.44, C84 1.46, Zr73 2.06"}, "hirshfeld_charges_e": {"N85": -0.26}, "homo_lumo_gap_eV": {"r²SCAN+rVV10": 3.53, "HSE06-D3(BJ)": 4.4}}, {"state": "the path's start", "is": "a minimum", "energy_eV": -3.67, "lengths_Å": {"Zr73–Si50": 3.06, "N85–Si53": 1.87, "Zr73–N85": 2.44, "Si50–Si53": 2.35}, "bonded_neighbours_Å": {"Si50": "Si42 2.34, Si53 2.35, Si41 2.38, Zr73 3.06", "Si53": "N85 1.87, Si45 2.34, Si50 2.35, Si44 2.37", "Zr73": "N103 2.09, N85 2.44, N94 2.46, C76 2.56, C77 2.56, C78 2.58, C74 2.60, C75 2.60, Si50 3.06, Si54 3.36", "N85": "C86 1.48, C84 1.48, Si53 1.87, Zr73 2.44"}, "hirshfeld_charges_e": {"Si50": -0.1, "Si53": 0.09, "N85": -0.17}, "gap_eV": {"r²SCAN+rVV10": 0.59, "HSE06-D3(BJ)": 0.95}, "dipole_e_Å": 0.9, "other_bonds_since_the_reactants": "Si54–Zr73 and Si55–N94 formed"}, {"state": "the saddle", "is": "a saddle", "energy_eV": -3.22, "lengths_Å": {"Zr73–Si50": 2.81, "N85–Si53": 1.81, "Zr73–N85": 3.14, "Si50–Si53": 2.36}, "angles_deg": {"N85–Zr73–Si50": 65, "Si53–Si50–Zr73": 92, "Zr73–N85–Si53": 94, "Si50–Si53–N85": 100}, "bonded_neighbours_Å": {"Si50": "Si41 2.36, Si53 2.36, Si42 2.36, Zr73 2.81", "Si53": "N85 1.81, Si45 2.34, Si50 2.36, Si44 2.37", "Zr73": "N103 2.07, N94 2.37, C76 2.49, C75 2.55, C77 2.57, C74 2.62, C78 2.63, Si50 2.81", "N85": "C84 1.46, C86 1.47, Si53 1.81"}, "hirshfeld_charges_e": {"Si50": -0.13, "Si53": 0.1, "N85": -0.17}, "gap_eV": {"r²SCAN+rVV10": 0.62, "HSE06-D3(BJ)": 0.97}, "dipole_e_Å": 0.84, "other_bonds_since_the_reactants": "Si55–N94 formed"}, {"state": "the path's end", "is": "a minimum", "energy_eV": -4.0, "lengths_Å": {"Zr73–Si50": 2.69, "N85–Si53": 1.74, "Zr73–N85": 4.79, "Si50–Si53": 2.47}, "bonded_neighbours_Å": {"Si50": "Si41 2.37, Si42 2.41, Si53 2.47, Zr73 2.69", "Si53": "N85 1.74, Si45 2.35, Si44 2.36, Si50 2.47", "Zr73": "N103 2.05, N94 2.32, C76 2.49, C77 2.50, C78 2.50, C75 2.54, C74 2.56, C93 2.76, C104 2.88, Si50 2.69, Si42 3.24", "N85": "C84 1.45, C86 1.45, Si53 1.74"}, "hirshfeld_charges_e": {"Si50": -0.11, "Si53": 0.14, "N85": -0.16}, "gap_eV": {"r²SCAN+rVV10": 0.62, "HSE06-D3(BJ)": 0.99}, "dipole_e_Å": 0.72, "other_bonds_since_the_reactants": "Si42–Zr73 and Si55–N94 formed"}]}, "structures": {"about": "Positions in Å of the reacting groups and the atoms that hold them, with the vacuum along +z. The slab is periodic in its plane, so two bonded atoms may be printed a cell apart. The minima and saddles are r²SCAN+rVV10's.", "the path's start": "Si41 4.25 6.85 13.83; Si42 6.89 9.41 13.55; Si44 6.68 4.11 13.79; Si45 9.45 6.92 13.61; Si50 6.08 7.79 15.02; Si53 7.64 6.03 14.78; Si54 10.29 8.52 15.13; Si55 8.65 10.24 14.84; Zr73 7.89 8.16 17.46; C74 10.08 8.88 18.65; C75 10.15 7.48 18.54; C76 9.12 6.93 19.34; C77 8.43 7.99 19.96; C78 9.01 9.20 19.53; H79 10.74 9.57 18.15; H80 10.85 6.94 17.92; H81 8.92 5.88 19.48; H82 7.59 7.88 20.63; H83 8.74 10.19 19.85; C84 7.04 5.15 17.31; N85 8.10 5.89 16.58; C86 9.35 5.09 16.68; H87 7.03 4.09 17.01; H88 7.19 5.21 18.39; H89 6.05 5.56 17.06; H90 9.22 4.13 16.17; H91 9.60 4.88 17.73; H92 10.17 5.63 16.21; C93 6.60 11.03 16.55; N94 7.97 10.45 16.57; C95 8.81 11.45 17.26; H96 6.60 11.97 15.97; H97 5.89 10.34 16.10; H98 6.28 11.26 17.57; H99 8.70 12.43 16.78; H100 8.50 11.56 18.31; H101 9.86 11.18 17.21; C102 5.79 9.41 19.46; N103 6.03 8.48 18.37; C104 4.74 7.91 18.02; H105 5.44 8.89 20.37; H106 4.98 10.11 19.18; H107 6.66 10.01 19.71; H108 4.22 7.56 18.93; H109 4.09 8.66 17.53; H110 4.82 7.07 17.33", "the saddle": "Si41 4.21 6.82 13.76; Si42 6.89 9.40 13.64; Si44 6.68 4.12 13.77; Si45 9.48 6.94 13.70; Si50 6.01 7.68 15.01; Si53 7.66 5.99 14.84; Si54 10.37 8.52 15.25; Si55 8.73 10.23 14.85; Zr73 7.16 8.66 17.39; C74 9.12 8.89 19.10; C75 8.79 7.53 18.99; C76 7.48 7.35 19.49; C77 7.02 8.61 19.96; C78 8.03 9.56 19.70; H79 10.06 9.32 18.78; H80 9.42 6.77 18.55; H81 6.92 6.43 19.55; H82 6.05 8.80 20.40; H83 7.98 10.61 19.95; C84 7.09 4.95 17.30; N85 8.08 5.76 16.58; C86 9.40 5.14 16.74; H87 7.03 3.93 16.89; H88 7.37 4.87 18.36; H89 6.09 5.39 17.22; H90 9.45 4.17 16.22; H91 9.60 4.93 17.80; H92 10.18 5.79 16.35; C93 6.95 11.67 16.36; N94 8.05 10.68 16.55; C95 9.12 11.40 17.29; H96 7.31 12.50 15.74; H97 6.10 11.21 15.86; H98 6.63 12.07 17.32; H99 9.34 12.35 16.79; H100 8.81 11.61 18.31; H101 10.04 10.81 17.29; C102 5.05 10.57 18.74; N103 5.31 9.51 17.78; C104 4.04 9.28 17.08; H105 4.34 10.25 19.51; H106 4.59 11.44 18.23; H107 5.96 10.93 19.23; H108 3.20 9.32 17.80; H109 3.86 10.06 16.32; H110 4.01 8.31 16.58", "the path's end": "Si41 4.22 6.80 13.76; Si42 6.86 9.38 13.73; Si44 6.68 4.11 13.72; Si45 9.50 6.92 13.75; Si50 6.08 7.52 15.04; Si53 7.82 5.78 14.93; Si54 10.43 8.56 15.24; Si55 8.76 10.27 14.86; Zr73 6.30 9.42 16.92; C74 7.88 8.76 18.82; C75 7.35 7.57 18.30; C76 5.95 7.56 18.55; C77 5.62 8.75 19.23; C78 6.81 9.52 19.37; H79 8.91 9.05 18.78; H80 7.90 6.83 17.74; H81 5.27 6.77 18.27; H82 4.64 9.04 19.57; H83 6.88 10.48 19.86; C84 7.66 4.40 17.39; N85 8.44 5.17 16.45; C86 9.82 5.31 16.90; H87 8.14 3.43 17.58; H88 7.57 4.91 18.36; H89 6.65 4.21 17.00; H90 10.25 4.32 17.09; H91 9.88 5.89 17.83; H92 10.43 5.81 16.15; C93 7.20 11.97 16.35; N94 8.10 10.82 16.52; C95 9.17 11.21 17.46; H96 7.69 12.81 15.85; H97 6.33 11.71 15.73; H98 6.84 12.32 17.33; H99 9.67 12.12 17.10; H100 8.75 11.40 18.45; H101 9.92 10.41 17.51; C102 3.96 11.53 17.61; N103 4.46 10.32 17.00; C104 3.42 9.30 16.99; H105 3.65 11.35 18.65; H106 3.08 11.91 17.07; H107 4.71 12.33 17.59; H108 2.94 9.19 17.97; H109 2.63 9.54 16.25; H110 3.82 8.32 16.68"}, "notes_on_the_results": {"doubts": ["In the saddle the molecule comes within 2.6 Å of its periodic image, so the values are those of a crowded layer."]}, "run_times": ["search for the step's paths with the learned potential PET-MAD and D3(BJ) (110 atoms): 4,323 s on 16 vCPUs (Intel Xeon).", "first guesses at the step's saddles with the learned potential PET-MAD and D3(BJ) (110 atoms): 539 s on 16 vCPUs (AMD EPYC).", "searches for saddles and their ends with a learned potential, and not DFT, 3 runs (110 atoms): 38 to 379 s each on one shared H100.", "turning groups about their bonds, with no energies: 2 s on 4 vCPUs (AMD EPYC).", "relaxations with a learned potential, and not DFT, 2 runs (110 atoms): 24 to 44 s each on one shared H100.", "checks of the proposed structures with the learned potential PET-MAD and D3(BJ), 2 runs (110 atoms): 50 to 700 s each on 8 vCPUs (AMD EPYC).", "r²SCAN+rVV10 relaxation in VASP, with the learned potential PET-MAD choosing the steps, 9 runs (72 to 110 atoms): 537 to 1,487 s each on 32 vCPUs (AMD EPYC, Intel Xeon).", "r²SCAN+rVV10 single point in VASP, after a rough start in RPBE, 12 runs (72 to 110 atoms): 548 to 3,364 s each on 32 vCPUs (AMD EPYC, Intel Xeon).", "r²SCAN+rVV10 relaxation of a molecule in VASP, with the learned potential PET-MAD choosing the steps (38 atoms): 7,371 s on 8 vCPUs (AMD EPYC).", "r²SCAN+rVV10 single point of a molecule in VASP, after a rough start in RPBE (38 atoms): 774 s on 8 vCPUs (AMD EPYC).", "r²SCAN+rVV10 search for saddles and their ends in VASP, with the learned potential PET-MAD choosing the steps (110 atoms): 8,920 s on 32 vCPUs (Intel Xeon).", "search for the lowest product with the learned potential PET-MAD and D3(BJ) (110 atoms): 507 s on 16 vCPUs (Intel Xeon).", "rev-vdW-DF2 single point in VASP, after a rough start in RPBE, 5 runs (72 to 110 atoms): 870 to 1,057 s each on 16 vCPUs (AMD EPYC, Intel Xeon).", "RPBE single point in VASP, after a rough start in RPBE, 5 runs (72 to 110 atoms): 313 to 684 s each on 16 vCPUs (AMD EPYC, Intel Xeon).", "HSE06-D3(BJ) single point in VASP, after a rough start in RPBE, 5 runs (72 to 110 atoms): 1,452 to 5,532 s each on 32 vCPUs (AMD EPYC, Intel Xeon).", "rev-vdW-DF2 single point of a molecule in VASP, after a rough start in RPBE (38 atoms): 1,872 s on 8 vCPUs (Intel Xeon).", "RPBE single point of a molecule in VASP, after a rough start in RPBE (38 atoms): 665 s on 8 vCPUs (AMD EPYC).", "HSE06-D3(BJ) single point of a molecule in VASP, after a rough start in RPBE (38 atoms): 279 s on 8 vCPUs (AMD EPYC).", "r²SCAN+rVV10 force constants by finite differences in VASP, 4 runs (72 to 110 atoms): 1,862 to 15,415 s each on 32 vCPUs (AMD EPYC, Intel Xeon).", "r²SCAN+rVV10 force constants by finite differences in VASP (38 atoms): 6,520 s on 8 vCPUs (Intel Xeon)."]}